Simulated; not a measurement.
{"formula": "Sc4OsHg3", "space_group": "P4/mmm", "property": "optical response and colour of a metal", "method": {"name": "r²SCAN", "program": "dft", "known_error": "In our tests on 21 metals, its reflectance near 633 nm missed the measured one by 4 percentage points in the median, but by 19 to 28 in copper, TiN and AuAl₂, and in an earlier test by 38 in VN."}, "notes": ["The spectrum is that of independent particles, without local fields or spin–orbit coupling. The free electrons' damping isn't calculated, but taken as 0.1 eV. The transitions between bands are smeared by 0.1 eV, and their lifetimes, which would smooth peaks and dips, are left out.", "A reflectance is a flat surface's at normal incidence, and the colour is that of its mirror reflection in daylight. They and ε are means over polarisations. The film is free-standing and has that mean ε, and the sunlight is AM1.5G. The sphere is far smaller than the wavelength, and a value for a range is a mean over photon energy. The dip is the lowest clear local minimum from 390 to 750 nm, and its place is only rough.", "The lowest plasmon is taken as the first energy at which ε₁ rises through zero with an ε₂ under 2, or under 5 if that zero is sharp. The strongest peak of energy loss can lie far higher. Over 8 eV ε₁ often grazes zero, so the plasmon can be many eV wide, and another zero could have counted. Its energy hasn't been tested against measurement."], "values": {"unscreened_plasma_energy_of_free_electrons_eV": 4.54, "least_unscreened_plasma_energy_over_polarisations_eV": 4.47, "polarisation_of_plasmon_and_onset": "none, as they are those of the mean ε", "lowest_plasmon_eV": 12.84, "interband_onset_eV": null, "reflectance_percent": {"450 nm": 47, "550 nm": 48, "633 nm": 49, "650 nm": 49}, "permittivity_at_633_nm": {"ε1": 4.7, "ε2": 19}, "dip_in_reflectance": {"wavelength_nm": 410, "reflectance_percent": 42}, "interband_ε2": {"0.5 eV": 23, "0.75 eV": 10, "1 eV": 8.6, "1.25 eV": 11, "1.5 eV": 14, "2 eV": 19, "3 eV": 12, "5 eV": 11}, "colour_CIELAB": {"L*": 75, "a*": 0, "b*": 2, "C*": 2}, "sunlight_absorbed_by_an_opaque_piece_percent": 48, "daylight_through_a_10_nm_film_percent": 26, "width_of_hyperbolic_range_eV": 0.0, "absorption_of_a_small_sphere_in_water_um2_per_um3": {"400 to 700 nm": 15, "700 to 1350 nm": 7.7}, "mean_interband_ε2_from_800_to_2500_nm": 12}, "structure": {"cell": {"a": 3.326, "c": 14.505}, "sites": [["Sc", "2g", 0, 0, 0.104], ["Sc", "2g", 0, 0, 0.3678], ["Os", "1c", 0.5, 0.5, 0], ["Hg", "1d", 0.5, 0.5, 0.5], ["Hg", "2h", 0.5, 0.5, 0.2374]], "relaxed_in": "r²SCAN", "starting_structure": "a calculated one from the Alexandria database"}, "ground_state": {"method": "r²SCAN", "program": "dft", "energy_above_hull_meV_per_atom": 6, "magnetic_order": "none"}, "notes_on_the_results": {"notes": ["The free electrons' plasma energy is 4.54 eV (4.5 across c and 4.7 along c). The mean ε₁ first rises through zero at 1.14 eV, but with an ε₂ of 11 that is too damped to count as a plasmon. The lowest zero that is sharp, or has little loss, is the plasmon at 12.84 eV.", "Up to 8 eV, the mean ε₂ of the transitions between bands has a local peak of 19 at 1.9 eV. It is already over 1 at 0.3 eV, the lowest energy that is looked at, so no onset is given. A clear window, in which it stays under 1 just above the plasmon, is looked for only where the plasmon lies under 5 eV.", "At 633 nm, depending on the polarisation, it reflects 52% across c and 42% along c, a contrast of 10 points.", "Between 0.5 and 5 eV, a small sphere of it in water absorbs with its most prominent peak at 1.02 eV, where its cross-section for each volume is 9.5 μm² per μm³ and ε is −2.1 + 9.1i for the polarisation that absorbs most. By 5 eV that cross-section has risen further, to 48. The sphere's plasmon needs ε₁ near −3.5 and a small ε₂.", "From 1.06 eV to 1.48 eV, ε₁ is negative for one polarisation and positive for another, and that is the widest of several such stretches. But to count as hyperbolic it has to be larger in size than ε₂ in both, and no such range is 0.05 eV wide. Within that stretch it comes nearest at 1.17 eV, where ε is 5.6 + 10i across c and −7.6 + 14i along c."]}, "run_times": {"this_property": ["r²SCAN single point with independent-particle optics (8 atoms, 507 k-points, 134 bands, k·p interpolation between the k-points): 46 s on 4 vCPUs (AMD EPYC)."]}}